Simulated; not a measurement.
{"material": "amorphous SiO₂/largely crystalline HfO₂ with an oxide layer of 75% Ta and 25% Lu", "family": "dipole layers between amorphous silica and largely crystalline hafnia", "design": {"dopant": "Lu", "codopant": "Ta", "share": 75}, "added_cations_1e14_per_cm2": {"Lu": 1.81, "Ta": 5.44}, "method": "Learned potentials made this structure. NEP89 quenched the two films, and PET-MAD relaxed them, and then, with every mass set to 25 u, melted the middle of the stack at 5000 K, held it at 3200 K for 4.5 ps, cooled it to 1400 K in 9 ps and then to 100 K, and relaxed it. r²SCAN at 500 eV (PAW, Γ point, dipole correction) then relaxed it for up to 12 steps, towards 0.12 eV/Å. Atoms tagged 0 stayed where the potentials put them, and those tagged 2 moved as one body. The undoped stacks' and crystalline oxides' values were calculated beforehand in the DFT code, with the same PAW files. A threshold shift is the vacuum step of a blank, which is the same stack with a layer of HfO₂, less this stack's.", "check_against_measurements": "This method missed its check: for six elements, differences between mean shifts were 0.32 V off, where 0.25 was allowed and predicting no change gives 0.44. That supports a large change's direction, and not its size. The other quantities are unchecked. No measured shift was compared for Lu.", "limits": "There is no silicon channel, gate metal or fixed charge, and the layer was put at the interface by hand. The potentials have no explicit long-range electrostatics. PET-MAD's energies favour large dipoles more than r²SCAN's do, so it probably exaggerates differences between layers. The slab's free faces can set its gap. The melt's height is fixed by an assumed volume for each oxide, which the added thickness mostly repeats.", "note": "This is one small glass. Its step scatters from glass to glass by 0.6 to 1.2 V, depending on the layer, so only the mean of many is a prediction. A state's shares are as the DFT code divides it among the atoms, and another division would give other shares.", "zero_of_the_shifts": "The blank only adds HfO₂ to HfO₂, which should shift nothing, yet its vacuum step lies 0.26 ± 0.05 V from that of the stack with no layer, for an unknown cause. So the zero of these shifts is unsure by about that much, and those from the blank were mostly more negative than the measured ones.", "threshold_shift_of_all_cells_V": {"mean": 0.035, "standard_error": 0.078, "cells": 127, "mean_from_the_stack_with_no_layer": 0.296}, "r2SCAN": {"vacuum_step_hafnia_less_silica_eV": -2.492, "slab_gap_eV": 3.143, "highest_filled_state_shares": {"O": 0.9, "Si": 0.03, "Hf": 0.0, "Lu": 0.06, "Ta": 0.0}, "lowest_empty_state_shares": {"O": 0.37, "Si": 0.0, "Hf": 0.13, "Lu": 0.0, "Ta": 0.51}, "threshold_shift_V": 1.438, "largest_force_left_eV_per_angstrom": 0.107, "dopants": {"Lu": {"effective_coordination_number": 4.76, "oxygen_bond_angstrom": 2.187, "share_of_its_oxygens_on_Si": 0.3, "share_of_its_oxygens_on_Hf": 0.2}, "Ta": {"effective_coordination_number": 4.54, "oxygen_bond_angstrom": 1.913, "share_of_its_oxygens_on_Si": 0.11, "share_of_its_oxygens_on_Hf": 0.67}}, "Si_O_Si_bridges": 45, "oxygens_on_one_Si": 6, "O_O_bonds": 0}, "structure_from_the_learned_potentials": {"cell_angstrom": [10.5, 10.5, 30.0], "elements": "O Si O O O Si Si Si Si O O Si O O Si O O Si O O O Si O O O O O Si Si Si O O O O O Si O Si O Si O O O Si Si O O O Si Si O O Si O Si O O O O O O Si O O Si O O O O O O Si Hf O O Hf O Hf O Hf O O Hf O Hf O O O O O Hf Hf Hf O O Hf O O O Hf O Hf O Hf O O O O Hf Hf Hf Hf O Hf O O O Hf O O O O O Hf O Hf O O O O Hf O O O O Hf O O O O O Hf O O Lu Lu O O O O Ta O Ta O O O O Ta O Ta O Ta O O Ta O O O O O", "tags": "00010110100001111010110111100011010001011100000110011110100001100101011122221121112222111111222122112222111122111222211221212211111221112122221111111111111111111111111111", "positions_angstrom": [[9.705, 2.914, 5.464], [5.353, 4.503, 6.875], [2.316, 9.972, 5.989], [6.156, 3.497, 10.739], [0.91, 6.389, 7.805], [9.022, 6.074, 12.208], [5.378, 1.417, 14.018], [0.956, 6.766, 6.206], [1.438, 7.006, 11.858], [6.154, 0.969, 8.071], [7.594, 1.298, 5.902], [10.492, 2.656, 8.615], [0.578, 3.699, 7.519], [7.38, 8.594, 10.232], [4.84, 2.611, 11.158], [1.468, 7.215, 10.231], [1.713, 10.154, 10.577], [9.18, 1.547, 6.241], [5.376, 10.106, 10.252], [6.654, 5.392, 6.496], [1.117, 3.563, 11.818], [1.295, 9.811, 12.093], [1.204, 1.643, 8.993], [10.174, 9.814, 12.273], [5.934, 8.809, 12.539], [5.104, 1.65, 12.437], [9.138, 4.435, 12.232], [7.882, 5.614, 7.501], [3.874, 9.891, 6.526], [2.011, 6.292, 8.991], [0.02, 6.643, 12.511], [6.313, 6.163, 10.157], [5.508, 2.968, 6.358], [2.475, 5.806, 12.175], [10.183, 0.298, 5.891], [0.75, 9.684, 6.454], [4.953, 0.424, 5.823], [7.621, 7.102, 9.79], [9.308, 1.839, 7.84], [2.37, 4.44, 11.3], [9.72, 0.223, 9.948], [3.706, 3.641, 11.619], [0.666, 5.363, 5.382], [6.073, 1.426, 6.505], [3.725, 6.947, 6.688], [9.153, 5.271, 6.657], [5.13, 4.514, 8.496], [2.23, 4.836, 9.712], [10.038, 3.319, 11.52], [10.303, 4.247, 6.198], [4.221, 5.457, 6.231], [9.883, 3.371, 9.909], [0.743, 0.136, 9.38], [7.639, 0.166, 11.632], [6.309, 4.636, 9.603], [3.804, 10.355, 8.09], [9.606, 1.858, 12.053], [2.442, 7.147, 5.752], [4.506, 8.368, 6.451], [0.769, 9.697, 8.088], [0.193, 8.203, 5.989], [6.52, 9.523, 11.245], [6.811, 0.838, 14.295], [7.91, 7.113, 8.152], [4.909, 0.551, 9.04], [1.917, 8.395, 12.535], [7.689, 4.542, 8.722], [4.326, 1.846, 9.83], [3.37, 6.848, 8.284], [1.904, 0.414, 13.129], [8.847, 6.482, 10.627], [9.212, 0.386, 11.485], [0.92, 6.576, 24.179], [0.911, 2.574, 22.611], [0.92, 5.1, 22.795], [4.418, 1.322, 24.191], [9.693, 3.781, 20.743], [9.985, 10.435, 19.113], [2.669, 5.426, 24.611], [0.972, 2.487, 20.497], [10.135, 0.37, 14.957], [8.096, 2.696, 16.032], [6.167, 3.986, 23.085], [6.17, 0.174, 24.618], [0.916, 1.319, 24.191], [7.916, 10.353, 22.797], [2.648, 1.426, 20.011], [2.646, 3.701, 21.106], [2.718, 8.603, 20.985], [10.134, 7.16, 18.398], [6.062, 4.964, 19.421], [4.255, 2.428, 20.538], [7.918, 6.575, 24.182], [4.414, 7.823, 22.604], [0.918, 10.354, 22.79], [10.093, 5.263, 19.358], [2.666, 2.616, 24.565], [7.913, 2.576, 22.605], [7.603, 8.407, 18.628], [1.052, 8.196, 17.161], [6.17, 7.866, 24.559], [7.917, 1.324, 24.189], [4.419, 10.351, 22.802], [2.668, 3.984, 23.089], [0.587, 1.49, 18.48], [4.843, 8.364, 15.756], [9.775, 1.29, 20.729], [6.238, 9.053, 20.875], [6.167, 9.237, 23.087], [9.667, 9.24, 23.076], [6.383, 10.098, 19.018], [2.274, 2.266, 17.667], [8.102, 0.728, 18.94], [4.418, 6.57, 24.186], [2.661, 7.868, 24.556], [9.66, 2.62, 24.567], [7.913, 7.825, 22.596], [0.825, 7.874, 20.497], [1.577, 6.094, 19.836], [9.669, 5.431, 24.609], [4.417, 5.099, 22.796], [9.606, 9.594, 17.297], [9.668, 7.871, 24.546], [4.537, 7.942, 20.395], [4.414, 2.572, 22.606], [2.666, 9.237, 23.082], [5.964, 4.669, 17.174], [1.155, 9.189, 18.963], [9.717, 6.537, 20.931], [5.971, 1.237, 20.242], [7.969, 7.458, 20.449], [9.669, 0.176, 24.607], [6.168, 5.424, 24.61], [9.608, 9.073, 20.77], [4.633, 9.094, 18.686], [7.905, 2.22, 20.405], [2.663, 0.174, 24.61], [7.983, 5.733, 19.177], [7.917, 5.103, 22.794], [0.92, 7.825, 22.593], [6.165, 2.617, 24.56], [9.666, 3.988, 23.09], [6.168, 3.711, 20.968], [10.246, 7.566, 15.837], [6.314, 7.572, 14.14], [8.132, 0.483, 15.804], [7.892, 6.577, 13.197], [3.666, 0.98, 17.554], [1.432, 3.858, 18.872], [6.156, 6.535, 20.722], [2.795, 5.292, 18.548], [4.234, 3.742, 19.012], [8.051, 4.155, 17.079], [2.169, 9.623, 16.095], [4.996, 5.806, 14.694], [7.45, 3.341, 18.773], [5.132, 2.904, 14.764], [4.451, 9.972, 16.462], [4.262, 0.486, 14.823], [1.411, 0.48, 14.94], [9.801, 4.345, 17.58], [8.643, 7.743, 16.817], [6.18, 0.06, 17.015], [4.295, 6.255, 19.214], [4.745, 4.41, 15.768], [7.986, 6.012, 16.365], [7.66, 8.695, 15.568], [3.104, 4.192, 16.781], [2.316, 6.639, 17.348], [1.71, 2.096, 15.763]]}, "structure_after_r2SCAN": {"cell_angstrom": [10.5, 10.5, 30.0], "elements": "O Si O O O Si Si Si Si O O Si O O Si O O Si O O O Si O O O O O Si Si Si O O O O O Si O Si O Si O O O Si Si O O O Si Si O O Si O Si O O O O O O Si O O Si O O O O O O Si Hf O O Hf O Hf O Hf O O Hf O Hf O O O O O Hf Hf Hf O O Hf O O O Hf O Hf O Hf O O O O Hf Hf Hf Hf O Hf O O O Hf O O O O O Hf O Hf O O O O Hf O O O O Hf O O O O O Hf O O Lu Lu O O O O Ta O Ta O O O O Ta O Ta O Ta O O Ta O O O O O", "tags": "00010110100001111010110111100011010001011100000110011110100001100101011122221121112222111111222122112222111122111222211221212211111221112122221111111111111111111111111111", "positions_angstrom": [[9.705, 2.914, 5.464], [5.353, 4.503, 6.875], [2.316, 9.972, 5.989], [6.176, 3.556, 10.731], [0.91, 6.389, 7.805], [9.126, 6.154, 12.169], [5.796, 1.771, 13.967], [0.956, 6.766, 6.206], [1.544, 7.042, 11.842], [6.154, 0.969, 8.071], [7.594, 1.298, 5.902], [10.492, 2.656, 8.615], [0.578, 3.699, 7.519], [7.43, 8.616, 10.246], [4.892, 2.647, 11.142], [1.512, 7.241, 10.223], [1.797, 10.119, 10.525], [9.18, 1.547, 6.241], [5.431, 10.131, 10.249], [6.654, 5.392, 6.496], [1.131, 3.627, 11.841], [1.474, 9.859, 12.079], [1.204, 1.643, 8.993], [10.366, 9.977, 12.367], [6.034, 8.992, 12.576], [5.317, 1.761, 12.428], [9.154, 4.514, 12.227], [7.882, 5.614, 7.501], [3.874, 9.891, 6.526], [2.011, 6.292, 8.991], [0.13, 6.67, 12.489], [6.352, 6.194, 10.157], [5.508, 2.968, 6.358], [2.574, 5.832, 12.145], [10.183, 0.298, 5.891], [0.75, 9.684, 6.454], [4.953, 0.424, 5.823], [7.659, 7.128, 9.784], [9.308, 1.839, 7.84], [2.406, 4.456, 11.296], [9.795, 0.224, 9.995], [3.71, 3.608, 11.629], [0.666, 5.363, 5.382], [6.073, 1.426, 6.505], [3.725, 6.947, 6.688], [9.153, 5.271, 6.657], [5.13, 4.514, 8.496], [2.233, 4.838, 9.712], [10.058, 3.388, 11.523], [10.303, 4.247, 6.198], [4.221, 5.457, 6.231], [9.906, 3.39, 9.913], [0.791, 0.129, 9.374], [7.76, 0.194, 11.632], [6.315, 4.675, 9.589], [3.804, 10.355, 8.09], [9.634, 1.938, 12.086], [2.442, 7.147, 5.752], [4.506, 8.368, 6.451], [0.769, 9.697, 8.088], [0.193, 8.203, 5.989], [6.608, 9.6, 11.224], [7.258, 1.23, 14.224], [7.91, 7.113, 8.152], [4.909, 0.551, 9.04], [2.033, 8.421, 12.532], [7.689, 4.542, 8.722], [4.348, 1.845, 9.848], [3.37, 6.848, 8.284], [2.32, 0.453, 12.951], [8.918, 6.526, 10.591], [9.33, 0.446, 11.526], [1.675, 7.129, 24.038], [1.666, 3.127, 22.47], [1.674, 5.652, 22.654], [5.172, 1.875, 24.05], [10.405, 4.292, 20.622], [10.732, 10.928, 18.993], [3.424, 5.979, 24.47], [1.778, 2.937, 20.368], [10.855, 0.792, 14.941], [8.778, 3.185, 15.857], [6.922, 4.538, 22.944], [6.924, 0.727, 24.476], [1.671, 1.872, 24.05], [8.67, 10.906, 22.656], [3.395, 1.786, 20.337], [3.401, 4.281, 20.93], [3.455, 9.093, 20.848], [10.827, 7.652, 18.291], [6.786, 5.501, 19.306], [4.982, 2.922, 20.41], [8.673, 7.128, 24.041], [5.169, 8.376, 22.462], [1.672, 10.907, 22.648], [10.792, 5.75, 19.234], [3.421, 3.169, 24.424], [8.668, 3.128, 22.464], [8.284, 8.924, 18.509], [1.737, 8.622, 17.046], [6.925, 8.418, 24.418], [8.672, 1.877, 24.048], [5.174, 10.903, 22.661], [3.422, 4.537, 22.948], [1.386, 1.958, 18.398], [5.459, 8.934, 15.875], [10.536, 1.799, 20.606], [6.978, 9.602, 20.742], [6.922, 9.79, 22.946], [10.422, 9.793, 22.934], [7.156, 10.675, 18.921], [2.755, 2.886, 17.245], [8.855, 1.266, 18.83], [5.173, 7.123, 24.045], [3.416, 8.421, 24.415], [10.415, 3.173, 24.426], [8.668, 8.378, 22.455], [1.558, 8.362, 20.371], [2.27, 6.56, 19.748], [10.424, 5.983, 24.468], [5.172, 5.652, 22.655], [10.261, 10.079, 17.214], [10.423, 8.424, 24.405], [5.276, 8.494, 20.28], [5.169, 3.124, 22.465], [3.421, 9.789, 22.94], [6.673, 5.106, 17.006], [1.872, 9.653, 18.832], [10.446, 7.045, 20.815], [6.727, 1.785, 20.14], [8.704, 7.97, 20.323], [10.424, 0.729, 24.466], [6.923, 5.977, 24.469], [10.346, 9.587, 20.638], [5.287, 9.762, 18.608], [8.686, 2.776, 20.288], [3.418, 0.726, 24.469], [8.715, 6.26, 19.066], [8.672, 5.656, 22.653], [1.675, 8.378, 22.452], [6.92, 3.169, 24.419], [10.421, 4.54, 22.949], [6.95, 4.261, 20.846], [10.908, 8.085, 15.71], [6.745, 8.007, 14.206], [8.731, 0.958, 15.614], [8.074, 6.774, 13.176], [4.223, 1.727, 17.517], [2.164, 4.32, 18.725], [6.887, 7.074, 20.61], [3.534, 5.774, 18.508], [5.025, 4.334, 18.948], [8.752, 4.636, 16.928], [2.809, 10.142, 16.12], [5.446, 6.279, 14.674], [8.19, 3.867, 18.643], [5.663, 3.33, 14.568], [5.022, 10.506, 16.617], [4.694, 0.942, 14.881], [2.127, 0.861, 14.762], [10.512, 4.813, 17.442], [9.31, 8.269, 16.704], [6.794, 0.684, 16.959], [5.016, 6.845, 19.09], [5.397, 4.812, 15.655], [8.678, 6.52, 16.281], [8.281, 9.194, 15.471], [3.792, 4.697, 16.704], [3.007, 7.094, 17.281], [2.359, 2.611, 15.346]]}, "run_times": ["melt and quench of 2 cells with the learned potential PET-MAD, 64 runs (170 atoms): 3,289 to 6,056 s each on 4 vCPUs (AMD EPYC, Intel Xeon).", "r²SCAN relaxation, 127 runs (170 atoms): 133 to 1,243 s each on 16 vCPUs (AMD EPYC, Intel Xeon).", "HSE06 single point, 4 runs (170 atoms): 658 to 1,104 s each on 16 vCPUs (AMD EPYC, Intel Xeon)."]}